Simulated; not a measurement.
{"stack_from_the_bottom_up": "Al3Nb(112) | 7 atomic planes of Ta-terminated rock-salt TaN(111) | Al3Nb(112)", "subject": "The electrical resistance and the adhesion of a thin crystalline layer between two conductors, as at the floor of a via in a chip's wiring.", "series": ["Conductors on both sides of 7 atomic planes of Ta-terminated rock-salt TaN(111) (what changes is the conductor, and with it the match of the lattices)", "Liners between two crystals of Al3Nb(112) (what changes is the liner, which is one sheet, a film of about 1 nm, or a few such films)"], "method": {"structure": "Plane-wave PAW r²SCAN in our DFT code, at 0 K, with a smooth cutoff centred on 510 eV and no spin–orbit coupling. The slab has 190 atoms and 83 Å², with vacuum beyond it and a dipole correction. Its crystals share one plane lattice, at which each bulk was relaxed along the normal. Each lead's outer planes keep that bulk's spacing, and the upper ones move as one block. The rest was relaxed with 10 k-points in the plane and 0.2 eV of Gaussian smearing, without spin.", "search": "The learned potentials PET-MAD-XS and PET-MAD proposed forms, in 765 relaxations and short anneals. Those varied each crystal's translation and twin, and the number of each lead's atoms at its face (by whole formula units), which come from or go to its bulk. The first, independent searches ended 0.00 and 0.01 J/m² over PET-MAD's lowest, and others went on from their forms, so a lower one may well exist. r²SCAN relaxed 5 forms, and the lowest that kept both leads' crystals whole is given. The faces, their terminations and orientation, and the repeat were chosen, and not searched. The interfaces were kept sharp, so mixing and reaction weren't tried. A separate search, which let N move, follows the structure.", "resistance": "Landauer transmission at zero bias between two semi-infinite perfect crystals, from plane-wave PAW DFT in our DFT code, in r²SCAN, PBEsol and LAK (the meta-GGA of Lebeda, Aschebrock and Kümmel), all on one structure. The junction's potential comes from a slab of 310 atoms, with about 15 Å or more of each crystal, k-points that span 57 Å or more, Fermi–Dirac occupations at 300 K and no search for lower electronic states. Each crystal's potential comes from a bulk run of its own. The plane waves fade out smoothly around 510 eV in r²SCAN, 480 eV in PBEsol and 570 eV in LAK. The conductance per area, G, is averaged over the electrons' energies at 300 K, with the atoms at rest, and is summed over 852 inequivalent k-points in r²SCAN, which the program refined. With G₁ and G₂ the perfect crystals' ballistic conductances, the specific resistance is 1/G − (1/G₁ + 1/G₂)/2, a formula that takes the arriving electrons' directions to be randomised. 1 fΩ m² is 10⁻¹⁵ Ω m².", "adhesion": "The work of adhesion parts two materials. A bare lead is left with a perfect, pure face, for which any atoms come from or go to its bulk, and a film stays on its other side. The stack has the same layers from both ends, so only its upper side was parted. Each half keeps the stack's plane lattice, and was shaken and relaxed by r²SCAN, with no search for reconstructions. The energies are single points with 22 k-points and 0.15 eV of smearing, extrapolated to none, each with a search for lower electronic states, which tries other magnetic orders in r²SCAN only. PBEsol and RPBE use r²SCAN's structures, scaled evenly to their own mean volume of the two leads."}, "checks_and_errors": {"resistance": "This method missed its lab check. On sharp joins of 27 pairs of elemental metals, the main method differed from the resistances measured in cold, mostly sputtered multilayers by a factor of 1.8 on average, with 16 too high, and several off by over threefold. A magnet counted by a quarter of the sum of its two spins' resistances. Without the 4 pairs that mix most in those samples the mean factor was 1.6. Where two pairs' measurements differ by over 75%, it ordered them rightly 83% of the time. Through a layer of h-BN it was many orders of magnitude under the one measurement, whose transferred sheet may not have been in clean contact. We found no usable measurement for a conducting liner, a residue or a compound's join. As a second code, SIESTA with TBtrans repeated 88 of our smaller junctions in PBEsol, on the same structures and by the same formula. Of those, 53 had a liner or residue, and 81 were drawn at random. It gave no result on 2 more. It hadn't finished 2 more. Our DFT code's whole resistance differed from SIESTA's by a median 1.9%, and by at most 17%.", "adhesion": "Works of adhesion missed our lab check, on 12 similar pairs, nearly all with Cu. Clean cells at 0 K differed from the measurements, most of which were made hot, by 99% of their size on average (10 too high).", "our_tests_of_these_stacks": "In 12 stacks, longer leads with refined k-points moved the resistance by under 4%, but by 9% through graphene. In eight, denser k-points moved the work by under 1%. Relaxing 4 Å more of each lead moved the work by up to 3%, and the resistance by up to 4% in six joins and by 5, 9 and 21% through three crystalline films. In 11 such stacks drawn at random, a search of twice the effort from another seed found a form over 0.01 J/m² lower once, by 0.08 J/m². The match matters more: Mo(001) | TiN(001) | Mo(001) had about three times the resistance and twice the adhesion with Mo[100] along TiN[110], atom for atom, as with their cube axes aligned, at 8:9 cells. ", "limits": "The film has no vacancies or grain boundaries, and its atoms are at rest, so it lacks a real film's own resistivity, and its resistance needn't rise with its thickness. A real liner is often amorphous, off its formula or oxidised. A small repeat has no widely spaced misfit dislocations, and fixes the crystals' orientation and strain. The given work keeps TaN's Ta face ideal, both in the stack and bare, though the bare face is only a local minimum. "}, "layers_in_r²SCAN": {"lower Al3Nb": {"crystal": "D022", "surface_cells": 3, "principal_strains_in_the_plane_percent": [0.7, -0.2], "strain_along_the_normal_percent": -0.1}, "TaN": {"crystal": "rock salt", "surface_cells": 10, "principal_strains_in_the_plane_percent": [0.5, -1.4], "height_from_its_lowest_atom_to_its_highest_A": 8.04, "mean_and_largest_distance_of_an_atom_from_its_crystal's_site_A": [0.19, 0.34], "least_angle_between_its_closest_rows_of_metal_atoms_and_those_of_the_crystal_below_deg": 28}, "upper Al3Nb": {"crystal": "D022", "surface_cells": 3, "principal_strains_in_the_plane_percent": [0.7, -0.2], "strain_along_the_normal_percent": -0.1, "least_angle_between_its_closest_rows_of_metal_atoms_and_those_of_the_crystal_below_deg": 28, "orientation": "the lower lead's"}, "atoms_added_to_the_lower_and_the_upper_lead's_perfect_face": [0, 0]}, "resistance": {"by_method": {"r²SCAN": {"specific_resistance_fOhm_m2": 19.0, "conductance_per_fOhm_m2": 0.03434, "perfect_crystal's_ballistic_conductance_per_fOhm_m2": 0.0989, "percent_of_channels_reflected": 65.3, "program's_estimate_of_the_k_sum's_error_in_the_conductance_percent": 1.0}, "PBEsol": {"specific_resistance_fOhm_m2": 17.0, "conductance_per_fOhm_m2": 0.03804, "perfect_crystal's_ballistic_conductance_per_fOhm_m2": 0.107, "percent_of_channels_reflected": 64.5, "change_in_the_resistance_on_every_other_k_point_percent": 1.0}, "LAK": {"specific_resistance_fOhm_m2": 19.6, "conductance_per_fOhm_m2": 0.03323, "perfect_crystal's_ballistic_conductance_per_fOhm_m2": 0.0949, "percent_of_channels_reflected": 65.0, "change_in_the_resistance_on_every_other_k_point_percent": 0.7}}, "range_across_methods_as_percent_of_their_mean": 14.0, "what_it_adds_to_a_via_of_10_by_10_nm_in_r²SCAN_ohm": 190}, "adhesion": {"TaN | upper Al3Nb": {"work_of_adhesion_J_m2": {"r²SCAN": 4.01, "PBEsol": 4.18, "RPBE": 3.49}, "work_functions_of_the_parted_faces_in_r²SCAN_eV": {"lower half": 4.92, "upper half": 4.3}}}, "with_copper_for_comparison": {"Cu(111) | 7 atomic planes of Ta-terminated rock-salt TaN(111) | Cu(111)": {"specific_resistance_fOhm_m2": {"r²SCAN": 2.15, "PBEsol": 2.08, "LAK": 2.22}, "least_work_of_adhesion_J_m2": {"r²SCAN": 4.02, "PBEsol": 4.27, "RPBE": 3.26}, "notes": ["These values are for the TaN's ideal Ta face. The lowest form that we found with N moved out from beneath such a face (2 N at the lower face and 2 N at the upper face, where each plane has 9 sites) is 0.63 J/m² lower in r²SCAN (8% of the two interfaces' summed works). Its resistance in fΩ m² is 3.26 in r²SCAN, 3.02 in PBEsol and 3.39 in LAK. Parting that form where it has such N takes 3.08 and 3.06 J/m² in r²SCAN, counted to bare TaN that keeps the moved N, and not to the ideal bare face, which mostly lies higher. That form also has the other twin and another number of atoms at a conductor's face."]}}, "bonds_and_charges_in_r²SCAN": {"lower Al3Nb | TaN": {"spacing_of_the_two_first_layers_A": 2.44, "their_ranges_of_heights_A": [0.62, 0.37], "pairs_of_the_two_materials": {"Al-N": {"shortest_A": 3.52}, "Al-Ta": {"shortest_A": 2.62, "within_3.19_A": {"per_nm2": 20.5, "mean_A": 2.83}}, "Nb-Ta": {"shortest_A": 2.78, "within_3.48_A": {"per_nm2": 10.9, "mean_A": 3.12}}}, "atoms_at_the_interface": {"lower Al3Nb": {"Nb": {"atoms": 3}, "Al": {"atoms": 9}}, "TaN": {"Ta": {"atoms": 10}}}}, "TaN | upper Al3Nb": {"spacing_of_the_two_first_layers_A": 2.44, "their_ranges_of_heights_A": [0.39, 0.62], "pairs_of_the_two_materials": {"N-Al": {"shortest_A": 3.52}, "Ta-Al": {"shortest_A": 2.62, "within_3.19_A": {"per_nm2": 19.3, "mean_A": 2.8}}, "Ta-Nb": {"shortest_A": 2.78, "within_3.48_A": {"per_nm2": 10.9, "mean_A": 3.11}}}, "atoms_at_the_interface": {"TaN": {"Ta": {"atoms": 10}}, "upper Al3Nb": {"Al": {"atoms": 9}, "Nb": {"atoms": 3}}}}, "the leads' deeper relaxed planes": {"lower Al3Nb": {"Nb": {"atoms": 6}, "Al": {"atoms": 18}}, "upper Al3Nb": {"Al": {"atoms": 18}, "Nb": {"atoms": 6}}}}, "notes": ["These values are for the TaN's ideal Ta face. The lowest form that we found with N moved out from beneath such a face (4 N at the lower face and 4 N at the upper face, where each plane has 10 sites) is 1.09 J/m² lower in r²SCAN (14% of the two interfaces' summed works). Its resistance in fΩ m² is 23.9 in r²SCAN, 20.7 in PBEsol and 26.1 in LAK. Parting that form where it has such N takes 2.70 and 2.75 J/m² in r²SCAN, counted to bare TaN that keeps the moved N, and not to the ideal bare face, which mostly lies higher.", "In r²SCAN, PBEsol and LAK: a crystal has few channels. "], "structure": {"about": "The relaxed slab. Its first 24 atoms and its next 24 are perfect crystal, which the lower and the upper lead continue.", "cell_A": [[5.4101, 0.0, 0.0], [0.0, 15.3304, 0.0], [0.0, 0.0, 44.0]], "atoms_A": [["Nb", 2.705, 5.834, 8.789], ["Nb", 2.705, 0.724, 8.789], ["Nb", 2.705, 10.944, 8.789], ["Al", 1.351, 3.279, 8.789], ["Al", 1.351, 13.5, 8.789], ["Al", 1.351, 8.389, 8.789], ["Al", 4.059, 3.279, 8.789], ["Al", 4.059, 13.5, 8.789], ["Al", 4.059, 8.389, 8.789], ["Al", 0.0, 5.834, 8.789], ["Al", 0.0, 0.724, 8.789], ["Al", 0.0, 10.944, 8.789], ["Nb", 0.0, 7.293, 6.5], ["Nb", 0.0, 2.183, 6.5], ["Nb", 0.0, 12.403, 6.5], ["Al", 4.056, 4.738, 6.5], ["Al", 4.056, 14.958, 6.5], ["Al", 4.056, 9.848, 6.5], ["Al", 1.354, 4.738, 6.5], ["Al", 1.354, 14.958, 6.5], ["Al", 1.354, 9.848, 6.5], ["Al", 2.705, 7.293, 6.5], ["Al", 2.705, 2.183, 6.5], ["Al", 2.705, 12.403, 6.5], ["Al", 0.325, 8.947, 35.21], ["Al", 0.325, 3.837, 35.21], ["Al", 0.325, 14.057, 35.21], ["Al", 4.383, 6.392, 35.21], ["Al", 4.383, 1.282, 35.21], ["Al", 4.383, 11.502, 35.21], ["Al", 1.676, 6.392, 35.21], ["Al", 1.676, 1.282, 35.21], ["Al", 1.676, 11.502, 35.21], ["Nb", 3.03, 8.947, 35.21], ["Nb", 3.03, 3.837, 35.21], ["Nb", 3.03, 14.057, 35.21], ["Al", 3.03, 7.488, 37.5], ["Al", 3.03, 2.378, 37.5], ["Al", 3.03, 12.599, 37.5], ["Al", 1.678, 4.933, 37.5], ["Al", 1.678, 15.154, 37.5], ["Al", 1.678, 10.043, 37.5], ["Al", 4.381, 4.933, 37.5], ["Al", 4.381, 15.154, 37.5], ["Al", 4.381, 10.043, 37.5], ["Nb", 0.325, 7.488, 37.5], ["Nb", 0.325, 2.378, 37.5], ["Nb", 0.325, 12.599, 37.5], ["Nb", 0.051, 1.569, 15.746], ["Nb", 0.009, 11.681, 15.673], ["Nb", 5.373, 6.695, 15.66], ["Al", 4.151, 14.141, 15.836], ["Al", 4.024, 9.164, 15.377], ["Al", 4.118, 4.159, 15.861], ["Al", 1.407, 14.323, 15.511], ["Al", 1.289, 9.136, 15.825], ["Al", 1.36, 4.074, 15.43], ["Al", 2.788, 1.666, 15.997], ["Al", 2.679, 11.812, 15.925], ["Al", 2.648, 6.629, 15.891], ["Nb", 2.71, 2.933, 13.406], ["Nb", 2.716, 13.154, 13.41], ["Nb", 2.697, 8.037, 13.366], ["Al", 1.361, 0.424, 13.361], ["Al", 1.357, 10.575, 13.425], ["Al", 1.346, 5.543, 13.316], ["Al", 4.051, 0.372, 13.479], ["Al", 4.058, 10.652, 13.308], ["Al", 4.049, 5.482, 13.426], ["Al", -0.005, 2.933, 13.383], ["Al", 0.011, 13.164, 13.398], ["Al", -0.002, 8.034, 13.332], ["Nb", -0.001, 4.384, 11.09], ["Nb", 0.001, 14.614, 11.108], ["Nb", 0.001, 9.503, 11.077], ["Al", 4.059, 1.823, 11.112], ["Al", 4.059, 12.075, 11.067], ["Al", 4.061, 6.932, 11.086], ["Al", 1.349, 1.843, 11.076], ["Al", 1.345, 12.049, 11.102], ["Al", 1.353, 6.952, 11.056], ["Al", 2.707, 4.39, 11.089], ["Al", 2.707, 14.619, 11.1], ["Al", 2.703, 9.51, 11.08], ["Ta", 4.032, -0.003, 18.276], ["Ta", 1.323, 13.713, 18.093], ["Ta", 4.147, 12.265, 18.197], ["Ta", 1.406, 10.711, 18.163], ["Ta", 4.259, 9.168, 17.984], ["Ta", 1.391, 7.599, 18.195], ["Ta", 4.115, 6.053, 18.138], ["Ta", 1.333, 4.569, 18.02], ["Ta", 4.054, 2.978, 18.354], ["Ta", 1.302, 1.465, 18.222], ["N", 3.054, 13.757, 19.387], ["N", 0.602, 12.19, 19.529], ["N", 3.212, 10.642, 19.34], ["N", 0.559, 9.169, 19.521], ["N", 3.219, 7.654, 19.308], ["N", 0.563, 6.1, 19.49], ["N", 3.017, 4.571, 19.37], ["N", 0.631, 3.056, 19.501], ["N", 3.048, 1.465, 19.497], ["N", 0.572, 15.217, 19.518], ["Ta", 2.46, 15.254, 20.854], ["Ta", 4.912, 13.709, 20.662], ["Ta", 2.493, 12.225, 20.798], ["Ta", 4.886, 10.685, 20.713], ["Ta", 2.504, 9.124, 20.752], ["Ta", 4.875, 7.664, 20.68], ["Ta", 2.463, 6.085, 20.782], ["Ta", 4.942, 4.555, 20.597], ["Ta", 2.472, 3.045, 20.835], ["Ta", 4.98, 1.486, 20.6], ["N", 1.355, 13.739, 21.922], ["N", 4.388, 12.212, 22.156], ["N", 1.394, 10.659, 21.842], ["N", 4.343, 9.168, 22.161], ["N", 1.355, 7.624, 21.84], ["N", 4.391, 6.097, 22.077], ["N", 1.345, 4.56, 21.918], ["N", 4.388, 3.005, 22.071], ["N", 1.35, 1.491, 21.919], ["N", 4.386, 15.272, 22.085], ["Ta", 0.793, 15.283, 23.4], ["Ta", 3.273, 13.741, 23.221], ["Ta", 0.868, 12.166, 23.319], ["Ta", 3.24, 10.711, 23.247], ["Ta", 0.85, 9.143, 23.291], ["Ta", 3.245, 7.6, 23.204], ["Ta", 0.829, 6.13, 23.336], ["Ta", 3.287, 4.581, 23.134], ["Ta", 0.758, 3.009, 23.394], ["Ta", 3.258, 1.465, 23.167], ["N", 5.179, 13.728, 24.502], ["N", 2.512, 12.174, 24.699], ["N", 5.181, 10.665, 24.48], ["N", 2.531, 9.189, 24.655], ["N", 5.135, 7.634, 24.48], ["N", 2.685, 6.069, 24.615], ["N", 5.173, 4.615, 24.481], ["N", 2.684, 3.054, 24.499], ["N", 5.104, 1.442, 24.496], ["N", 2.714, 15.263, 24.624], ["Ta", 4.401, 15.252, 25.96], ["Ta", 1.619, 13.784, 25.859], ["Ta", 4.34, 12.237, 25.799], ["Ta", 1.48, 10.653, 26.02], ["Ta", 4.339, 9.122, 25.841], ["Ta", 1.594, 7.568, 25.804], ["Ta", 4.412, 6.103, 25.927], ["Ta", 1.708, 4.506, 25.744], ["Ta", 4.436, 3.032, 25.767], ["Ta", 1.684, 1.53, 25.635], ["Al", 3.095, 13.255, 28.105], ["Al", 3.05, 8.087, 28.084], ["Al", 2.952, 2.929, 28.005], ["Al", 1.711, 10.72, 28.625], ["Al", 1.608, 5.743, 28.167], ["Al", 1.62, 0.392, 28.139], ["Al", 4.448, 10.732, 28.172], ["Al", 4.355, 5.592, 28.525], ["Al", 4.368, 0.507, 28.536], ["Nb", 0.367, 13.18, 28.335], ["Nb", 0.317, 8.192, 28.332], ["Nb", 0.281, 3.018, 28.247], ["Al", 0.327, 11.855, 30.667], ["Al", 0.319, 6.736, 30.619], ["Al", 0.327, 1.622, 30.605], ["Al", 4.38, 9.316, 30.577], ["Al", 4.369, 4.135, 30.645], ["Al", 4.388, 14.352, 30.666], ["Al", 1.68, 9.239, 30.696], ["Al", 1.677, 4.192, 30.527], ["Al", 1.685, 14.404, 30.571], ["Nb", 3.039, 11.853, 30.634], ["Nb", 3.023, 6.739, 30.601], ["Nb", 3.022, 1.628, 30.581], ["Al", 3.033, 10.384, 32.922], ["Al", 3.027, 5.271, 32.904], ["Al", 3.028, 0.17, 32.905], ["Al", 1.678, 7.819, 32.938], ["Al", 1.674, 2.736, 32.886], ["Al", 1.674, 12.959, 32.914], ["Al", 4.39, 7.844, 32.902], ["Al", 4.386, 2.715, 32.923], ["Al", 4.382, 12.943, 32.938], ["Nb", 0.325, 10.389, 32.924], ["Nb", 0.324, 5.275, 32.896], ["Nb", 0.326, 0.177, 32.904]]}, "forms_with_N_moved_into_an_interface": {"method": "A separate search moved N from the plane just beneath either Ta face into the interface, and left vacancies. An N counts as moved if it ends beyond the outer Ta plane's mean height. In 315 relaxations, the learned potentials PET-MAD-XS and PET-MAD varied how many moved, their places and the crystals' translation. r²SCAN relaxed their lowest form for 4 counts of moved N. The share between the two faces is the potentials' choice, and an energy covers both. N wasn't taken from deeper planes or dissolved in a neighbour, so a lower form may well exist, and no barrier was calculated. The single points, transmissions and partings are made as for the given form, and the last two only where this one is lower.", "r²SCAN_energy_over_the_lowest_ideal_form_on_the_relaxations'_k_points_J_m2": {"1 N at the lower face and 0 at the upper": -0.19, "4 N at the lower face and 3 at the upper": -1.05, "4 N at the lower face and 4 at the upper": -1.08, "5 N at the lower face and 4 at the upper": -0.94}, "the_lowest": {"form": "At lower Al3Nb | TaN, 4 N, for a plane's 10, lie 1.1 to 1.3 Å beyond the mean height of the TaN's outer Ta plane, and 1.9 to 2.0 Å from the nearest atom (Al) of the other material. At TaN | upper Al3Nb, 4 N, for a plane's 10, lie 1.1 to 1.2 Å beyond the mean height of the TaN's outer Ta plane, and 1.9 to 2.1 Å from the nearest atom (Al) of the other material.", "single_point_energy_over_the_given_form_J_m2": {"r²SCAN": -1.09, "PBEsol": -0.94, "RPBE": -1.0}, "specific_resistance_fOhm_m2": {"r²SCAN": 23.9, "PBEsol": 20.7, "LAK": 26.1}, "work_of_adhesion_with_the_moved_N_left_on_the_TaN_J_m2": {"lower Al3Nb | TaN": {"r²SCAN": 2.7, "PBEsol": 2.98, "RPBE": 2.15}, "TaN | upper Al3Nb": {"r²SCAN": 2.75, "PBEsol": 3.05, "RPBE": 2.22}}, "notes": ["Its work is counted to a bare face that keeps that N, whereas the given form's is counted to the ideal one. So it can be the smaller though this stack is lower, and a cut that takes the N from the TaN wasn't tried.", "The TaN's distortion and the other material's face can change too, so the changes in energy and resistance needn't be the moved N's alone.", "In r²SCAN, PBEsol and LAK: a crystal has few channels. "], "structure": {"about": "The relaxed slab. Its first 24 atoms and its next 24 are perfect crystal, which the lower and the upper lead continue.", "cell_A": [[5.4101, 0.0, 0.0], [0.0, 15.3304, 0.0], [0.0, 0.0, 44.0]], "atoms_A": [["Nb", 2.705, 5.834, 8.789], ["Nb", 2.705, 0.724, 8.789], ["Nb", 2.705, 10.944, 8.789], ["Al", 1.351, 3.279, 8.789], ["Al", 1.351, 13.5, 8.789], ["Al", 1.351, 8.389, 8.789], ["Al", 4.059, 3.279, 8.789], ["Al", 4.059, 13.5, 8.789], ["Al", 4.059, 8.389, 8.789], ["Al", 0.0, 5.834, 8.789], ["Al", 0.0, 0.724, 8.789], ["Al", 0.0, 10.944, 8.789], ["Nb", 0.0, 7.293, 6.5], ["Nb", 0.0, 2.183, 6.5], ["Nb", 0.0, 12.403, 6.5], ["Al", 4.056, 4.738, 6.5], ["Al", 4.056, 14.958, 6.5], ["Al", 4.056, 9.848, 6.5], ["Al", 1.354, 4.738, 6.5], ["Al", 1.354, 14.958, 6.5], ["Al", 1.354, 9.848, 6.5], ["Al", 2.705, 7.293, 6.5], ["Al", 2.705, 2.183, 6.5], ["Al", 2.705, 12.403, 6.5], ["Al", 4.154, 12.176, 35.135], ["Al", 4.154, 7.066, 35.135], ["Al", 4.154, 1.956, 35.135], ["Al", 2.803, 9.621, 35.135], ["Al", 2.803, 4.511, 35.135], ["Al", 2.803, 14.732, 35.135], ["Al", 0.096, 9.621, 35.135], ["Al", 0.096, 4.511, 35.135], ["Al", 0.096, 14.732, 35.135], ["Nb", 1.449, 12.176, 35.135], ["Nb", 1.449, 7.066, 35.135], ["Nb", 1.449, 1.956, 35.135], ["Al", 1.449, 10.718, 37.425], ["Al", 1.449, 5.608, 37.425], ["Al", 1.449, 0.498, 37.425], ["Al", 0.098, 8.163, 37.425], ["Al", 0.098, 3.053, 37.425], ["Al", 0.098, 13.273, 37.425], ["Al", 2.801, 8.163, 37.425], ["Al", 2.801, 3.053, 37.425], ["Al", 2.801, 13.273, 37.425], ["Nb", 4.154, 10.718, 37.425], ["Nb", 4.154, 5.608, 37.425], ["Nb", 4.154, 0.498, 37.425], ["Nb", 0.034, 1.522, 15.68], ["Nb", 0.046, 11.713, 15.604], ["Nb", 0.051, 6.696, 15.736], ["Al", 3.955, 14.222, 15.786], ["Al", 4.064, 9.17, 15.498], ["Al", 3.997, 3.948, 15.563], ["Al", 1.232, 14.202, 15.537], ["Al", 1.293, 9.264, 15.78], ["Al", 1.274, 3.975, 15.796], ["Al", 2.719, 1.26, 15.749], ["Al", 2.805, 11.643, 15.589], ["Al", 2.732, 6.708, 15.931], ["Nb", 2.717, 2.94, 13.442], ["Nb", 2.681, 13.153, 13.361], ["Nb", 2.718, 8.043, 13.422], ["Al", 1.349, 0.385, 13.333], ["Al", 1.336, 10.589, 13.356], ["Al", 1.383, 5.475, 13.452], ["Al", 4.055, 0.349, 13.415], ["Al", 4.05, 10.62, 13.273], ["Al", 4.084, 5.513, 13.362], ["Al", 0.021, 2.917, 13.385], ["Al", 5.385, 13.142, 13.331], ["Al", 0.021, 8.046, 13.397], ["Nb", 0.008, 4.391, 11.118], ["Nb", -0.004, 14.615, 11.092], ["Nb", -0.004, 9.489, 11.088], ["Al", 4.065, 1.827, 11.098], ["Al", 4.047, 12.059, 11.046], ["Al", 4.069, 6.941, 11.083], ["Al", 1.354, 1.841, 11.075], ["Al", 1.343, 12.043, 11.069], ["Al", 1.355, 6.926, 11.105], ["Al", 2.712, 4.382, 11.096], ["Al", 2.703, 14.617, 11.066], ["Al", 2.699, 9.469, 11.068], ["Ta", 4.66, 0.644, 18.251], ["Ta", 1.979, 14.444, 18.171], ["Ta", 4.703, 12.881, 18.212], ["Ta", 1.957, 11.296, 18.149], ["Ta", 4.736, 9.66, 18.163], ["Ta", 2.069, 8.17, 18.248], ["Ta", 4.729, 6.619, 18.396], ["Ta", 2.058, 5.206, 18.223], ["Ta", 4.841, 3.695, 18.183], ["Ta", 2.058, 2.203, 18.242], ["N", 3.765, 14.417, 19.466], ["N", 1.065, 12.918, 17.107], ["N", 3.803, 11.267, 19.363], ["N", 1.122, 9.74, 19.428], ["N", 3.887, 8.007, 17.055], ["N", 1.148, 6.682, 19.523], ["N", 3.876, 5.308, 16.924], ["N", 1.137, 3.688, 19.513], ["N", 3.811, 2.193, 17.082], ["N", 1.103, 0.638, 19.444], ["Ta", 2.972, 0.774, 20.592], ["Ta", 0.273, 14.253, 20.581], ["Ta", 2.745, 12.838, 20.553], ["Ta", 0.277, 11.437, 20.532], ["Ta", 3.009, 9.616, 20.558], ["Ta", 0.103, 8.252, 20.67], ["Ta", 3.021, 6.688, 20.664], ["Ta", 0.141, 5.171, 20.694], ["Ta", 3.027, 3.728, 20.635], ["Ta", 0.04, 2.145, 20.634], ["N", 1.987, 14.401, 21.91], ["N", 4.68, 12.864, 21.905], ["N", 2.068, 11.286, 21.869], ["N", 4.784, 9.813, 21.9], ["N", 2.026, 8.223, 21.971], ["N", 4.75, 6.768, 22.062], ["N", 2.033, 5.182, 22.015], ["N", 4.723, 3.608, 22.061], ["N", 1.98, 2.21, 21.949], ["N", 4.759, 0.602, 21.941], ["Ta", 1.238, 0.623, 23.291], ["Ta", 3.722, 14.547, 23.228], ["Ta", 1.058, 12.721, 23.263], ["Ta", 3.911, 11.258, 23.255], ["Ta", 1.23, 9.862, 23.296], ["Ta", 3.785, 8.393, 23.314], ["Ta", 1.083, 6.601, 23.349], ["Ta", 3.982, 5.196, 23.36], ["Ta", 1.034, 3.773, 23.363], ["Ta", 3.715, 2.022, 23.346], ["N", 0.166, 14.395, 24.346], ["N", 2.935, 12.894, 24.388], ["N", 0.286, 11.335, 26.749], ["N", 2.982, 9.889, 26.787], ["N", 0.28, 8.271, 24.455], ["N", 2.933, 6.732, 24.501], ["N", 0.188, 5.276, 26.919], ["N", 2.91, 3.674, 24.516], ["N", 0.165, 2.122, 24.528], ["N", 2.848, 0.469, 26.83], ["Ta", 4.654, 0.516, 25.673], ["Ta", 1.997, 14.46, 25.543], ["Ta", 4.76, 12.862, 25.639], ["Ta", 2.056, 11.396, 25.652], ["Ta", 4.763, 9.812, 25.664], ["Ta", 2.092, 8.281, 25.768], ["Ta", 4.78, 6.751, 25.669], ["Ta", 1.973, 5.196, 25.74], ["Ta", 4.675, 3.705, 25.789], ["Ta", 1.978, 2.137, 25.77], ["Al", 1.517, 1.231, 28.277], ["Al", 1.337, 11.668, 28.353], ["Al", 1.347, 6.387, 28.136], ["Al", 0.18, 14.198, 28.075], ["Al", 0.091, 8.701, 28.18], ["Al", 0.156, 3.796, 28.391], ["Al", 2.984, 13.95, 28.093], ["Al", 2.787, 8.799, 28.396], ["Al", 2.827, 3.744, 28.17], ["Nb", 4.224, 1.316, 28.32], ["Nb", 4.045, 11.27, 28.186], ["Nb", 4.025, 6.198, 28.294], ["Al", 4.177, 15.069, 30.507], ["Al", 4.127, 9.964, 30.546], ["Al", 4.143, 4.842, 30.569], ["Al", 2.8, 12.527, 30.537], ["Al", 2.763, 7.372, 30.612], ["Al", 2.835, 2.325, 30.557], ["Al", 0.072, 12.539, 30.53], ["Al", 0.062, 7.403, 30.541], ["Al", 0.131, 2.306, 30.626], ["Nb", 1.478, 15.067, 30.494], ["Nb", 1.418, 9.956, 30.517], ["Nb", 1.44, 4.854, 30.54], ["Al", 1.454, 13.628, 32.843], ["Al", 1.433, 8.523, 32.853], ["Al", 1.458, 3.412, 32.857], ["Al", 0.089, 11.069, 32.83], ["Al", 0.09, 5.967, 32.846], ["Al", 0.102, 0.84, 32.851], ["Al", 2.795, 11.068, 32.835], ["Al", 2.799, 5.953, 32.865], ["Al", 2.814, 0.85, 32.831], ["Nb", 4.158, 13.62, 32.803], ["Nb", 4.14, 8.512, 32.826], ["Nb", 4.162, 3.4, 32.846]]}}}, "run_times": ["r²SCAN relaxation of a bulk crystal, in our DFT code (4 atoms): 17 s on 16 vCPUs (AMD EPYC).", "r²SCAN relaxation of a bulk crystal, in our DFT code (2 atoms): 6 s on 8 vCPUs (AMD EPYC).", "r²SCAN relaxation of the bulk crystals on their common plane lattice, in our DFT code (4 atoms): 240 s on 16 vCPUs (Intel Xeon).", "search for the stack's forms with the learned potentials PET-MAD-XS and PET-MAD, 4 runs (190 atoms): 1,006 to 1,613 s each on 16 vCPUs (AMD EPYC, Intel Xeon).", "r²SCAN relaxation of the stack, in our DFT code, 8 runs (190 atoms): 47 to 140 s each on one H100.", "r²SCAN relaxation of the stack, in our DFT code (190 atoms): 1,740 s on 32 vCPUs (AMD EPYC 9755).", "r²SCAN single point, in our DFT code, 5 runs (130 to 190 atoms): 90 to 204 s each on one H100.", "r²SCAN relaxation of one of the parted halves, in our DFT code, 5 runs (60 to 130 atoms): 12 to 28 s each on one H100.", "PBEsol relaxation of a bulk crystal, in our DFT code (4 atoms): 120 s on 16 vCPUs (Intel Xeon).", "PBEsol single point, in our DFT code, 5 runs (130 to 190 atoms): 36 to 63 s each on one H100.", "RPBE relaxation of a bulk crystal, in our DFT code (4 atoms): 33 s on 16 vCPUs (Intel Xeon).", "RPBE single point, in our DFT code, 5 runs (130 to 190 atoms): 43 to 66 s each on one H100.", "r²SCAN relaxation of one of the parted halves, in our DFT code (60 atoms): 72 s on 16 vCPUs (AMD EPYC 9R45).", "r²SCAN single point, in our DFT code, 3 runs (60 atoms): 891 to 1,351 s each on 16 vCPUs (AMD EPYC, Intel Xeon).", "PBEsol single point, in our DFT code, 3 runs (60 atoms): 161 to 288 s each on 16 vCPUs (AMD EPYC, Intel Xeon).", "RPBE single point, in our DFT code, 3 runs (60 atoms): 177 to 376 s each on 16 vCPUs (AMD EPYC, Intel Xeon).", "r²SCAN transmission in our DFT code, 4 runs (310 atoms): 174 to 1,164 s each on one H100.", "PBEsol transmission in our DFT code, 3 runs (310 atoms): 161 to 804 s each on one H100.", "LAK transmission in our DFT code, 3 runs (310 atoms): 230 to 1,293 s each on one H100.", "search for forms with N moved into an interface with the learned potentials PET-MAD-XS and PET-MAD (190 atoms): 757 s on 16 vCPUs (Intel Xeon)."]}